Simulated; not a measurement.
{"formula": "C26H32Cd2N6O12", "space_group": "P-1", "property": "electric field gradients and quadrupole couplings", "method": {"name": "r²SCAN+rVV10", "program": "dft", "known_error": "In our tests on 74 crystals, 83 quadrupole couplings of various elements lay typically 10% from the measured ones, and within 25% four times in five, though small ones can be far off."}, "notes": ["The gradients are for atoms at rest. Vzz is the tensor's principal value of largest size. A coupling is the size of eQVzz/h, for the isotope's tabulated quadrupole moment Q (Stone, IAEA, INDC(NDS)-0833, 2021). A site's number counts its element's sites in the structure's order.", "Our tests had no ²H, and no ¹⁴N in a molecule. Where water or a CH₃, NH₃ or NH₄ group turns, a measured coupling is an average, and can be far smaller.", "The remaining notes are on the crystal's structure and ground state.", "The gap in r²SCAN+rVV10 is typically 20 to 30% too narrow, by our tests."], "caution": "Some of these results are doubtful; see the notes after them.", "values": {"sites": {"N1": {"Vzz_1e21_V_per_m2": -5.15, "asymmetry": 0.47, "Vzz_axis": "at 52° to its shortest bond (to C)", "isotope": "14N", "quadrupole_coupling_size_MHz": 2.55, "highest_NQR_line_MHz": 2.21}, "N2": {"Vzz_1e21_V_per_m2": -5.5, "asymmetry": 0.71, "Vzz_axis": "at 86° to its shortest bond (to C)", "isotope": "14N", "quadrupole_coupling_size_MHz": 2.72, "highest_NQR_line_MHz": 2.52}, "N3": {"Vzz_1e21_V_per_m2": -9.01, "asymmetry": 0.76, "Vzz_axis": "at 33° to its shortest bond (to C)", "isotope": "14N", "quadrupole_coupling_size_MHz": 4.45, "highest_NQR_line_MHz": 4.19}, "H1": {"Vzz_1e21_V_per_m2": 2.65, "asymmetry": 0.03, "isotope": "2H", "quadrupole_coupling_size_MHz": 0.183, "highest_NQR_line_MHz": 0.139}, "H2": {"Vzz_1e21_V_per_m2": 2.71, "asymmetry": 0.06, "isotope": "2H", "quadrupole_coupling_size_MHz": 0.187, "highest_NQR_line_MHz": 0.143}, "H3": {"Vzz_1e21_V_per_m2": 2.71, "asymmetry": 0.03, "isotope": "2H", "quadrupole_coupling_size_MHz": 0.188, "highest_NQR_line_MHz": 0.142}, "H4": {"Vzz_1e21_V_per_m2": 2.69, "asymmetry": 0.09, "isotope": "2H", "quadrupole_coupling_size_MHz": 0.186, "highest_NQR_line_MHz": 0.143}, "H5": {"Vzz_1e21_V_per_m2": 2.83, "asymmetry": 0.1, "isotope": "2H", "quadrupole_coupling_size_MHz": 0.196, "highest_NQR_line_MHz": 0.152}, "H6": {"Vzz_1e21_V_per_m2": 3.26, "asymmetry": 0.11, "isotope": "2H", "quadrupole_coupling_size_MHz": 0.226, "highest_NQR_line_MHz": 0.176}, "H7": {"Vzz_1e21_V_per_m2": 2.71, "asymmetry": 0.07, "isotope": "2H", "quadrupole_coupling_size_MHz": 0.187, "highest_NQR_line_MHz": 0.144}, "H8": {"Vzz_1e21_V_per_m2": 2.76, "asymmetry": 0.03, "isotope": "2H", "quadrupole_coupling_size_MHz": 0.191, "highest_NQR_line_MHz": 0.145}, "H9": {"Vzz_1e21_V_per_m2": 2.8, "asymmetry": 0.03, "isotope": "2H", "quadrupole_coupling_size_MHz": 0.194, "highest_NQR_line_MHz": 0.147}, "H10": {"Vzz_1e21_V_per_m2": 3.05, "asymmetry": 0.12, "isotope": "2H", "quadrupole_coupling_size_MHz": 0.211, "highest_NQR_line_MHz": 0.164}, "H11": {"Vzz_1e21_V_per_m2": 3.31, "asymmetry": 0.11, "isotope": "2H", "quadrupole_coupling_size_MHz": 0.229, "highest_NQR_line_MHz": 0.178}, "H12": {"Vzz_1e21_V_per_m2": 3.68, "asymmetry": 0.1, "isotope": "2H", "quadrupole_coupling_size_MHz": 0.254, "highest_NQR_line_MHz": 0.197}, "H13": {"Vzz_1e21_V_per_m2": 2.88, "asymmetry": 0.04, "isotope": "2H", "quadrupole_coupling_size_MHz": 0.199, "highest_NQR_line_MHz": 0.151}, "H14": {"Vzz_1e21_V_per_m2": 2.78, "asymmetry": 0.04, "isotope": "2H", "quadrupole_coupling_size_MHz": 0.192, "highest_NQR_line_MHz": 0.146}, "H15": {"Vzz_1e21_V_per_m2": 2.76, "asymmetry": 0.03, "isotope": "2H", "quadrupole_coupling_size_MHz": 0.191, "highest_NQR_line_MHz": 0.144}, "H16": {"Vzz_1e21_V_per_m2": 2.91, "asymmetry": 0.05, "isotope": "2H", "quadrupole_coupling_size_MHz": 0.201, "highest_NQR_line_MHz": 0.153}, "Cd": {"Vzz_1e21_V_per_m2": -6.87, "asymmetry": 0.09}, "C1": {"Vzz_1e21_V_per_m2": -0.83, "asymmetry": 0.86}, "C2": {"Vzz_1e21_V_per_m2": -2.39, "asymmetry": 0.33}, "C3": {"Vzz_1e21_V_per_m2": 3.77, "asymmetry": 0.22}, "C4": {"Vzz_1e21_V_per_m2": -2.5, "asymmetry": 0.46}, "C5": {"Vzz_1e21_V_per_m2": 3.84, "asymmetry": 0.34}, "C6": {"Vzz_1e21_V_per_m2": 3.89, "asymmetry": 0.4}, "C7": {"Vzz_1e21_V_per_m2": 3.54, "asymmetry": 0.1}, "C8": {"Vzz_1e21_V_per_m2": 2.33, "asymmetry": 0.57}, "C9": {"Vzz_1e21_V_per_m2": 2.28, "asymmetry": 0.56}, "C10": {"Vzz_1e21_V_per_m2": 0.82, "asymmetry": 0.54}, "C11": {"Vzz_1e21_V_per_m2": 3.14, "asymmetry": 0.2}, "C12": {"Vzz_1e21_V_per_m2": 3.16, "asymmetry": 0.15}, "C13": {"Vzz_1e21_V_per_m2": 3.3, "asymmetry": 0.0}, "O1": {"Vzz_1e21_V_per_m2": -11.1, "asymmetry": 0.72, "isotope": "17O", "quadrupole_coupling_size_MHz": 6.89, "highest_NQR_line_MHz": 1.91}, "O2": {"Vzz_1e21_V_per_m2": -11.1, "asymmetry": 0.63, "isotope": "17O", "quadrupole_coupling_size_MHz": 6.88, "highest_NQR_line_MHz": 1.94}, "O3": {"Vzz_1e21_V_per_m2": -10.5, "asymmetry": 0.81, "isotope": "17O", "quadrupole_coupling_size_MHz": 6.53, "highest_NQR_line_MHz": 1.78}, "O4": {"Vzz_1e21_V_per_m2": -13.1, "asymmetry": 0.61, "isotope": "17O", "quadrupole_coupling_size_MHz": 8.08, "highest_NQR_line_MHz": 2.28}, "O5": {"Vzz_1e21_V_per_m2": -12.3, "asymmetry": 0.79, "isotope": "17O", "quadrupole_coupling_size_MHz": 7.59, "highest_NQR_line_MHz": 2.08}, "O6": {"Vzz_1e21_V_per_m2": -12.6, "asymmetry": 0.88, "isotope": "17O", "quadrupole_coupling_size_MHz": 7.78, "highest_NQR_line_MHz": 2.1}}}, "structure": {"cell": {"a": 7.489, "b": 9.696, "c": 10.47, "alpha": 88.15, "beta": 78.93, "gamma": 72.41}, "sites": [["N", "2i", -0.004, 0.2465, 0.34], ["N", "2i", 0.0478, 0.7251, 0.8593], ["N", "2i", 0.0893, 0.1461, 0.1392], ["H", "2i", 0.015, 0.5423, 0.1373], ["H", "2i", 0.0817, 0.7541, 0.0458], ["H", "2i", 0.17, 0.3685, 0.9449], ["H", "2i", 0.2109, 0.5629, 0.715], ["H", "2i", 0.209, 0.0393, 0.295], ["H", "2i", 0.2401, 0.8908, 0.4545], ["H", "2i", 0.2522, 0.6021, 0.9578], ["H", "2i", 0.2373, 0.0191, 0.9179], ["H", "2i", 0.2755, 0.8718, 0.1159], ["H", "2i", 0.3662, 0.7572, 0.3602], ["H", "2i", 0.3559, 0.3729, 0.6026], ["H", "2i", 0.3295, 0.2836, 0.7227], ["H", "2i", 0.3551, 0.4029, 0.1074], ["H", "2i", 0.4478, 0.6993, 0.1054], ["H", "2i", 0.5183, 0.8577, 0.0989], ["H", "2i", 0.5066, 0.8115, 0.5453], ["Cd", "2i", 0.003, 0.2822, 0.5537], ["C", "2i", 0.0188, 0.4317, 0.9594], ["C", "2i", 0.1026, 0.6659, 0.7396], ["C", "2i", 0.101, 0.6636, 0.9803], ["C", "2i", 0.111, 0.1327, 0.2612], ["C", "2i", 0.2428, 0.0541, 0.6611], ["C", "2i", 0.2645, 0.4339, 0.3646], ["C", "2i", 0.3373, 0.9273, 0.8604], ["C", "2i", 0.3582, 0.9275, 0.725], ["C", "2i", 0.4097, 0.3088, 0.2883], ["C", "2i", 0.4185, 0.8089, 0.0685], ["C", "2i", 0.4401, 0.8092, 0.9232], ["C", "2i", 0.4359, 0.3086, 0.1528], ["C", "2i", 0.4863, 0.8096, 0.6504], ["O", "2i", 0.1652, 0.1733, 0.7243], ["O", "2i", 0.1904, 0.5436, 0.3039], ["O", "2i", 0.224, 0.0408, 0.5448], ["O", "2i", 0.2167, 0.4251, 0.4877], ["O", "2i", 0.2353, 0.8228, 0.3885], ["O", "2i", 0.4048, 0.346, 0.6835]], "relaxed_in": "r²SCAN+rVV10", "starting_structure": "a measured one from the Crystallography Open Database"}, "ground_state": {"method": "r²SCAN+rVV10", "program": "dft", "energy_above_hull_meV_per_atom": 146, "magnetic_order": "none"}, "notes_on_the_results": {"notes": ["By Löwdin's projections, N1's p orbital along the axis of Vzz holds 1.56 electrons, and the two across it 1.23 each on average; N2's p orbital along the axis of Vzz holds 1.44 electrons, and the two across it 1.14 each on average; N3's p orbital along the axis of Vzz holds 1.54 electrons, and the two across it 1.12 each on average. These counts move charge from anions to cations, so they compare only between sites with like neighbours, and to about 0.03 electron. In our tests such counts followed large changes of a gradient, but not always those of about 10%.", "Where the asymmetry is near 1, Vzz's sign and axis say little.", "The remaining notes are on the crystal's structure and ground state.", "Its volume ends 7% smaller than in the measured structure from which it began. The calculation leaves out thermal and zero-point expansion."]}, "run_times": {"this_property": ["r²SCAN+rVV10 single point with electric field gradients (78 atoms, 60 k-points): 36 s on 16 vCPUs (AMD EPYC).", "r²SCAN+rVV10 single point (78 atoms, 60 k-points): 53 s on 16 vCPUs (AMD EPYC).", "Together these used 24 vCPU-minutes."]}}